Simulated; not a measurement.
{"material": "amorphous SiO₂/largely crystalline HfO₂ with an oxide layer of 50% Ra and 50% Th", "family": "dipole layers between amorphous silica and largely crystalline hafnia", "design": {"dopant": "Ra", "codopant": "Th", "share": 50}, "added_cations_1e14_per_cm2": {"Ra": 3.63, "Th": 3.63}, "method": "Learned potentials made this structure. NEP89 quenched the two films, and PET-MAD relaxed them, and then, with every mass set to 25 u, melted the middle of the stack at 5000 K, held it at 3200 K for 4.5 ps, cooled it to 1400 K in 9 ps and then to 100 K, and relaxed it. r²SCAN at 500 eV (PAW, Γ point, dipole correction) then relaxed it for up to 12 steps, towards 0.12 eV/Å. Atoms tagged 0 stayed where the potentials put them, and those tagged 2 moved as one body. The undoped stacks' and crystalline oxides' values were calculated beforehand in the DFT code, with the same PAW files. A threshold shift is the vacuum step of a blank, which is the same stack with a layer of HfO₂, less this stack's.", "check_against_measurements": "This method missed its check: for six elements, differences between mean shifts were 0.32 V off, where 0.25 was allowed and predicting no change gives 0.44. That supports a large change's direction, and not its size. The other quantities are unchecked. No measured shift was compared for Ra. No measured shift was compared for Th.", "limits": "There is no silicon channel, gate metal or fixed charge, and the layer was put at the interface by hand. The potentials have no explicit long-range electrostatics. PET-MAD's energies favour large dipoles more than r²SCAN's do, so it probably exaggerates differences between layers. The slab's free faces can set its gap. The melt's height is fixed by an assumed volume for each oxide, which the added thickness mostly repeats.", "note": "This is one small glass. Its step scatters from glass to glass by 0.6 to 1.2 V, depending on the layer, so only the mean of many is a prediction. A state's shares are as the DFT code divides it among the atoms, and another division would give other shares.", "zero_of_the_shifts": "The blank only adds HfO₂ to HfO₂, which should shift nothing, yet its vacuum step lies 0.26 ± 0.05 V from that of the stack with no layer, for an unknown cause. So the zero of these shifts is unsure by about that much, and those from the blank were mostly more negative than the measured ones.", "threshold_shift_of_all_cells_V": {"mean": -0.759, "standard_error": 0.076, "cells": 128, "mean_from_the_stack_with_no_layer": -0.494}, "r2SCAN": {"vacuum_step_hafnia_less_silica_eV": -0.951, "slab_gap_eV": 4.095, "highest_filled_state_shares": {"O": 0.95, "Si": 0.0, "Hf": 0.05, "Th": 0.0, "Ra": 0.0}, "lowest_empty_state_shares": {"O": 0.4, "Si": 0.0, "Hf": 0.55, "Th": 0.02, "Ra": 0.03}, "threshold_shift_V": -0.056, "largest_force_left_eV_per_angstrom": 0.081, "dopants": {"Ra": {"effective_coordination_number": 7.39, "oxygen_bond_angstrom": 2.866, "share_of_its_oxygens_on_Si": 0.29, "share_of_its_oxygens_on_Hf": 0.75}, "Th": {"effective_coordination_number": 5.17, "oxygen_bond_angstrom": 2.324, "share_of_its_oxygens_on_Si": 0.59, "share_of_its_oxygens_on_Hf": 0.45}}, "Si_O_Si_bridges": 41, "oxygens_on_one_Si": 14, "O_O_bonds": 0}, "structure_from_the_learned_potentials": {"cell_angstrom": [10.5, 10.5, 30.0], "elements": "O Si O Si O O O O O O Si O Si O O O O Si O Si O O O Si O O Si O O O O Si Si Si O O Si O Si O O O O O O O Si Si Si O Si O Si Si O Si O O O O Si O Si Si O O O O O O Si O O Hf O O Hf Hf Hf Hf O Hf O O Hf O Hf Hf Hf Hf O Hf O O O Hf O O Hf Hf O O O O O O O O O O O Hf Hf O O O O O Hf O Hf Hf O Hf Hf O O O Hf O O O O O O O Hf O O O O O O O O Th Th O O O O O Ra Th O Ra O Ra O Th O Ra O O", "tags": "01110011101001001010010001100110000011100011000111010000011110111111101121121222211212222111122112211222212212121121222121121112222112111112121111111111111111111111", "positions_angstrom": [[3.092, 1.121, 7.649], [0.903, 9.34, 10.567], [5.308, 5.538, 9.966], [9.165, 0.828, 11.74], [2.183, 6.984, 5.858], [3.866, 6.94, 7.899], [1.478, 2.106, 9.743], [10.416, 8.092, 10.123], [3.867, 2.382, 10.178], [9.058, 6.115, 8.567], [5.327, 1.961, 10.627], [5.565, 9.463, 7.491], [1.804, 0.98, 8.615], [0.287, 5.443, 10.318], [3.583, 2.873, 5.835], [0.832, 9.074, 6.497], [7.617, 4.22, 10.188], [8.568, 6.41, 7.057], [1.757, 10.036, 9.37], [7.041, 9.083, 8.052], [3.903, 4.361, 8.132], [2.576, 1.326, 12.183], [1.005, 6.893, 8.17], [4.42, 4.039, 6.618], [9.868, 6.897, 6.168], [2.216, 0.212, 15.13], [5.57, 10.06, 15.298], [9.535, 0.22, 5.488], [8.294, 2.97, 8.118], [2.079, 3.88, 11.615], [5.299, 0.413, 11.196], [8.001, 0.454, 6.021], [0.483, 0.132, 6.223], [3.167, 1.306, 6.044], [6.786, 10.088, 5.283], [8.024, 4.979, 6.434], [6.502, 9.7, 11.163], [1.37, 2.655, 16.163], [1.308, 9.39, 15.475], [7.524, 7.674, 7.299], [7.779, 2.079, 5.843], [0.487, 0.898, 7.67], [6.902, 9.11, 9.685], [1.744, 5.973, 14.833], [7.997, 10.326, 7.55], [5.934, 3.531, 6.825], [3.774, 6.914, 6.254], [7.913, 2.744, 9.631], [2.454, 2.415, 11.001], [2.097, 8.925, 11.57], [7.532, 3.424, 6.766], [10.305, 9.915, 15.702], [3.947, 5.738, 9.005], [5.308, 9.598, 5.894], [4.627, 8.132, 5.543], [0.841, 7.464, 6.646], [4.285, 0.281, 5.476], [6.5, 1.914, 9.543], [8.938, 1.956, 10.58], [10.42, 10.404, 11.323], [0.842, 6.922, 13.794], [4.343, 5.45, 5.79], [10.397, 6.658, 9.321], [6.322, 4.754, 10.971], [5.879, 8.62, 12.173], [7.813, 10.409, 11.807], [9.104, 3.746, 16.011], [2.813, 5.931, 10.128], [9.312, 1.53, 13.201], [1.712, 0.873, 5.412], [1.678, 5.387, 11.138], [6.906, 5.527, 12.235], [3.784, 3.173, 22.71], [8.793, 10.255, 20.579], [4.935, 6.314, 13.777], [8.984, 8.42, 24.664], [3.697, 8.159, 17.318], [10.281, 3.169, 24.293], [2.37, 8.421, 23.192], [5.033, 3.169, 24.294], [6.504, 10.169, 22.902], [6.863, 1.693, 17.959], [4.276, 9.05, 15.508], [9.033, 6.668, 22.707], [1.603, 10.383, 19.925], [8.984, 1.422, 24.664], [10.281, 6.668, 24.292], [10.282, 10.168, 24.293], [7.618, 1.419, 23.189], [3.686, 5.408, 14.866], [7.882, 8.268, 20.9], [9.05, 2.978, 20.536], [0.301, 3.817, 19.854], [9.033, 10.168, 22.707], [3.735, 8.422, 24.668], [2.126, 3.152, 20.152], [5.068, 1.241, 18.887], [3.734, 4.926, 24.669], [2.368, 4.922, 23.193], [6.711, 6.532, 20.424], [7.27, 5.911, 15.613], [0.925, 4.919, 24.715], [3.734, 1.422, 24.667], [8.984, 4.921, 24.665], [1.256, 6.671, 22.904], [7.368, 10.405, 19.055], [9.035, 3.169, 22.706], [6.178, 8.418, 24.713], [10.361, 9.329, 19.611], [6.506, 3.169, 22.904], [1.782, 8.503, 16.744], [5.032, 10.168, 24.294], [7.896, 4.851, 17.191], [3.3, 9.59, 18.853], [6.177, 1.419, 24.715], [5.556, 8.757, 17.877], [1.255, 3.169, 22.905], [1.256, 10.171, 22.904], [7.619, 4.919, 23.189], [4.034, 3.524, 15.29], [2.368, 1.42, 23.193], [3.498, 6.839, 20.661], [2.21, 8.379, 21.008], [7.618, 8.42, 23.19], [5.309, 9.817, 19.46], [5.007, 5.382, 20.271], [7.752, 1.474, 21.093], [3.784, 10.17, 22.709], [5.032, 6.668, 24.293], [6.505, 6.669, 22.902], [3.784, 6.672, 22.709], [2.388, 5.049, 21.008], [10.204, 1.233, 20.422], [0.926, 8.42, 24.717], [7.914, 4.992, 20.994], [5.178, 8.028, 20.569], [4.789, 5.055, 18.26], [1.847, 1.403, 18.601], [8.187, 1.162, 16.548], [0.926, 1.418, 24.717], [9.25, 6.044, 17.98], [6.177, 4.918, 24.715], [6.011, 3.633, 17.39], [5.571, 0.81, 16.384], [3.198, 6.642, 18.683], [7.066, 7.121, 13.744], [3.278, 1.807, 16.878], [3.243, 3.694, 18.5], [1.501, 8.448, 14.118], [8.153, 3.097, 18.74], [2.376, 1.378, 21.076], [6.615, 6.103, 18.474], [6.496, 2.807, 14.176], [3.407, 9.908, 12.956], [4.266, 6.193, 16.579], [10.373, 6.695, 20.466], [5.71, 3.268, 11.612], [0.878, 5.044, 17.086], [1.511, 6.356, 12.411], [10.012, 1.714, 15.388], [5.169, 0.418, 13.953], [8.478, 8.598, 17.123], [9.767, 6.944, 13.991], [6.874, 9.127, 15.076]]}, "structure_after_r2SCAN": {"cell_angstrom": [10.5, 10.5, 30.0], "elements": "O Si O Si O O O O O O Si O Si O O O O Si O Si O O O Si O O Si O O O O Si Si Si O O Si O Si O O O O O O O Si Si Si O Si O Si Si O Si O O O O Si O Si Si O O O O O O Si O O Hf O O Hf Hf Hf Hf O Hf O O Hf O Hf Hf Hf Hf O Hf O O O Hf O O Hf Hf O O O O O O O O O O O Hf Hf O O O O O Hf O Hf Hf O Hf Hf O O O Hf O O O O O O O Hf O O O O O O O O Th Th O O O O O Ra Th O Ra O Ra O Th O Ra O O", "tags": "01110011101001001010010001100110000011100011000111010000011110111111101121121222211212222111122112211222212212121121222121121112222112111112121111111111111111111111", "positions_angstrom": [[3.092, 1.121, 7.649], [0.907, 9.33, 10.561], [5.297, 5.514, 9.976], [9.158, 0.811, 11.723], [2.183, 6.984, 5.858], [3.866, 6.94, 7.899], [1.478, 2.112, 9.73], [10.408, 8.085, 10.116], [3.868, 2.342, 10.158], [9.058, 6.115, 8.567], [5.327, 1.92, 10.614], [5.565, 9.463, 7.491], [1.804, 0.98, 8.615], [0.286, 5.416, 10.289], [3.583, 2.873, 5.835], [0.832, 9.074, 6.497], [7.594, 4.202, 10.173], [8.568, 6.41, 7.057], [1.753, 10.031, 9.355], [7.041, 9.083, 8.052], [3.903, 4.361, 8.132], [2.57, 1.317, 12.168], [1.005, 6.893, 8.17], [4.42, 4.039, 6.618], [9.868, 6.897, 6.168], [2.201, 0.172, 15.098], [5.56, 10.047, 15.241], [9.535, 0.22, 5.488], [8.294, 2.97, 8.118], [2.095, 3.876, 11.595], [5.3, 0.363, 11.144], [8.001, 0.454, 6.021], [0.483, 0.132, 6.223], [3.167, 1.306, 6.044], [6.786, 10.088, 5.283], [8.024, 4.979, 6.434], [6.502, 9.669, 11.15], [1.331, 2.642, 16.188], [1.27, 9.365, 15.442], [7.524, 7.674, 7.299], [7.779, 2.079, 5.843], [0.487, 0.898, 7.67], [6.902, 9.071, 9.67], [1.637, 5.942, 14.794], [7.997, 10.326, 7.55], [5.934, 3.531, 6.825], [3.774, 6.914, 6.254], [7.897, 2.724, 9.624], [2.46, 2.401, 10.991], [2.101, 8.888, 11.539], [7.532, 3.424, 6.766], [10.288, 9.913, 15.718], [3.947, 5.738, 9.005], [5.308, 9.598, 5.894], [4.627, 8.132, 5.543], [0.841, 7.464, 6.646], [4.285, 0.281, 5.476], [6.486, 1.895, 9.51], [8.934, 1.926, 10.546], [10.428, 10.398, 11.313], [0.77, 6.9, 13.749], [4.343, 5.45, 5.79], [10.397, 6.651, 9.322], [6.299, 4.7, 10.984], [5.901, 8.572, 12.147], [7.827, 10.367, 11.758], [9.087, 3.722, 15.961], [2.803, 5.934, 10.11], [9.288, 1.524, 13.168], [1.712, 0.873, 5.412], [1.673, 5.375, 11.116], [6.88, 5.436, 12.267], [3.806, 3.131, 22.679], [8.781, 10.208, 20.533], [4.875, 6.286, 13.748], [9.007, 8.378, 24.634], [3.684, 8.13, 17.246], [10.304, 3.126, 24.262], [2.392, 8.379, 23.161], [5.056, 3.127, 24.264], [6.527, 10.127, 22.872], [6.836, 1.675, 17.922], [4.271, 9.022, 15.432], [9.056, 6.626, 22.676], [1.583, 10.359, 19.895], [9.007, 1.38, 24.634], [10.304, 6.626, 24.262], [10.305, 10.126, 24.263], [7.641, 1.377, 23.158], [3.599, 5.38, 14.786], [7.89, 8.237, 20.884], [9.047, 2.954, 20.494], [0.314, 3.772, 19.834], [9.056, 10.126, 22.676], [3.758, 8.38, 24.637], [2.145, 3.104, 20.107], [5.039, 1.224, 18.836], [3.757, 4.884, 24.638], [2.391, 4.88, 23.162], [6.722, 6.491, 20.389], [7.249, 5.884, 15.591], [0.948, 4.877, 24.684], [3.757, 1.38, 24.636], [9.007, 4.878, 24.635], [1.279, 6.629, 22.873], [7.34, 10.384, 19.032], [9.058, 3.127, 22.676], [6.2, 8.376, 24.682], [10.35, 9.296, 19.571], [6.529, 3.126, 22.873], [1.772, 8.438, 16.674], [5.055, 10.126, 24.263], [7.919, 4.834, 17.157], [3.27, 9.56, 18.784], [6.2, 1.377, 24.685], [5.532, 8.734, 17.821], [1.278, 3.127, 22.875], [1.278, 10.129, 22.874], [7.642, 4.877, 23.158], [3.966, 3.506, 15.232], [2.391, 1.378, 23.162], [3.518, 6.802, 20.625], [2.232, 8.352, 20.985], [7.641, 8.378, 23.159], [5.266, 9.793, 19.4], [5.023, 5.355, 20.239], [7.767, 1.442, 21.074], [3.806, 10.128, 22.678], [5.055, 6.626, 24.262], [6.528, 6.626, 22.871], [3.807, 6.63, 22.678], [2.411, 5.007, 20.982], [10.2, 1.188, 20.392], [0.949, 8.377, 24.686], [7.92, 4.934, 20.968], [5.194, 8.001, 20.52], [4.798, 5.05, 18.206], [1.872, 1.389, 18.608], [8.14, 1.15, 16.509], [0.949, 1.376, 24.686], [9.246, 6.032, 17.937], [6.2, 4.876, 24.684], [6.006, 3.615, 17.322], [5.535, 0.776, 16.341], [3.232, 6.631, 18.652], [7.057, 7.098, 13.73], [3.252, 1.819, 16.818], [3.251, 3.689, 18.458], [1.415, 8.428, 14.076], [8.133, 3.068, 18.715], [2.376, 1.339, 21.061], [6.61, 6.094, 18.439], [6.486, 2.905, 14.274], [3.386, 9.886, 12.971], [4.171, 6.136, 16.514], [10.403, 6.648, 20.418], [5.707, 3.208, 11.607], [0.962, 5.065, 17.169], [1.478, 6.346, 12.377], [9.974, 1.712, 15.382], [5.178, 0.406, 13.894], [8.408, 8.592, 17.14], [9.683, 6.949, 13.855], [6.855, 9.102, 15.034]]}, "run_times": ["melt and quench of 2 cells with the learned potential PET-MAD, 64 runs (164 atoms): 2,146 to 8,077 s each on 4 vCPUs (AMD EPYC, Intel Xeon).", "r²SCAN relaxation, 128 runs (164 atoms): 296 to 2,464 s each on 16 vCPUs (AMD EPYC, Intel Xeon).", "HSE06 single point, 4 runs (164 atoms): 992 to 1,272 s each on 16 vCPUs (Intel Xeon)."]}